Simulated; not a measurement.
{"formula": "FrCaH3", "space_group": "Pm-3m", "property": "relaxed structure and formation energy", "method": {"name": "r²SCAN", "program": "dft", "known_error": "On compounds other than oxides and halides in our tests, it missed measured formation enthalpies by 0.06 eV per atom and volumes by 1.6% on average."}, "notes": ["A learned potential took the relaxation's first steps, and DFT finished it. No distortion of lower symmetry was looked for, except any that an order of spins or orbitals brings, so the crystal may be unstable against one.", "The values with spin–orbit coupling rest on a further run, with no atom moved. All the others leave it out.", "The hull is built from a list of measured and predicted phases of these elements, in the same method. Most of those were relaxed by a learned potential and then loosely by DFT, which in a few left the potential's cell as it was.", "The formation energy leaves out zero-point energy, which matters with so much hydrogen.", "The formation energy is relative to bcc Fr (a calculated form, as the solid has never been made), fcc Ca and H₂ molecules.", "Rough estimates, from structures that learned potentials relaxed, put some other structures of this formula higher, and DFT didn't calculate them.", "Nearly all the compounds of Fr from which the hull is built are copies of like elements' compounds, so a missing competing phase is likelier than usual.", "Francium has no stable isotope, so this crystal is radioactive.", "The gap in r²SCAN is typically 20 to 30% too narrow, by our tests.", "With spin–orbit coupling a gap in r²SCAN is usually too narrow, so it needn't be nearer the real one than the gap without."], "values": {"formation_energy_eV_per_atom": -0.472, "energy_above_hull_meV_per_atom": 13, "band_gap_eV": 3.38, "gap_is_direct": true, "least_direct_gap_eV": 3.38, "density_g_per_cm3": 4.41, "volume_Å3_per_atom": 20.04, "magnetic_order": "none", "formation_energy_with_spin_orbit_eV_per_atom": -0.475, "band_gap_with_spin_orbit_eV": 3.21, "least_direct_gap_with_spin_orbit_eV": 3.21, "dimensions_of_bonding": 3, "is_polar": false, "nearest_neighbours_Å": {"Ca–H": 2.32, "Fr–H": 3.28}, "neighbours": {"Fr": "12 H at 3.28 Å [FrH₁₂ cuboctahedron]", "Ca": "6 H at 2.32 Å [CaH₆ octahedron]", "H": "2 Ca at 2.32 Å (180° apart) and 4 Fr at 3.28 Å"}, "lowest_mixture_of_other_formulas": [{"formula": "Fr2CaH4", "space_group": "I4/mmm", "share_of_atoms": 0.7, "formation_energy_eV_per_atom": -0.404, "structure_is_by_analogy": true}, {"formula": "CaH2", "space_group": "Pnma", "share_of_atoms": 0.3, "formation_energy_eV_per_atom": -0.673, "structure_is_from": "the Materials Project"}], "energy_above_that_mixture_meV_per_atom": 13}, "structure": {"cell": {"a": 4.645}, "sites": [["Fr", "1a", 0, 0, 0], ["Ca", "1b", 0.5, 0.5, 0.5], ["H", "3c", 0, 0.5, 0.5]], "relaxed_in": "r²SCAN", "before_relaxation": {"source": "a guess, made by putting other elements into another crystal's structure, with its cell estimated from like compounds, by learned potentials and a fit to DFT's volumes", "space_group": "Pm-3m", "cell": {"a": 4.643}, "sites": [["Fr", "1a", 0, 0, 0], ["Ca", "1b", 0.5, 0.5, 0.5], ["H", "3c", 0, 0.5, 0.5]]}}, "notes_on_the_results": {"notes": ["Through its 6 H, Ca shares corners with 6 Ca (Ca–H–Ca 180°). That count leaves out Fr.", "The relaxed crystal is itself among the listed phases, one built by analogy with a form of CsCaH₃.", "No moments survive from a start with parallel spins.", "The band gap is direct, at M."]}, "run_times": {"relaxation_and_ground_state": ["The learned potential PET-MAD, first guess at the structure, which DFT may not use (5 atoms): 15 s on 4 vCPUs (AMD EPYC).", "r²SCAN single point, 3 runs (5 atoms): from 2 s (54 k-points) to 5 s (5×5×5 k-mesh, spin-polarised) on 4 vCPUs (AMD EPYC), summing to 10 s.", "r²SCAN relaxation (5 atoms, 5×5×5 k-mesh, 4 steps): 6 s on 4 vCPUs (AMD EPYC).", "r²SCAN single point with band energies, 2 runs (5 atoms, 5×5×5 k-mesh): 2 s (bands at 4 k-points) and 3 s (bands at 36 k-points) on 4 vCPUs (AMD EPYC).", "r²SCAN+SOC single point with band energies (5 atoms, 54 k-points, bands at 8 k-points): 8 s on 4 vCPUs (AMD EPYC).", "r²SCAN+SOC single point with band energies (5 atoms, 54 k-points, with a search for the band edges over many further k-points): 9 s on 16 vCPUs (AMD EPYC).", "Together these used 5.3 vCPU-minutes."]}}